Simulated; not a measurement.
{"formula": "Sr2MgIn", "space_group": "P4/mmm", "property": "relaxed structure and formation energy", "method": {"name": "r²SCAN", "program": "dft", "known_error": "On alloys and other crystals with few anions or none in our tests, it missed measured formation enthalpies by 0.05 eV per atom and volumes by 1.5% on average. Its competing phases and elements may have used any of our builds. Put on one zero, their energies agreed within 0.13 meV per atom in nine of ten, but about one magnetic run in fifty ended in another state."}, "notes": ["A learned potential took the relaxation's first steps, and DFT finished it. No distortion of lower symmetry was looked for, except any that an order of spins or orbitals brings, so the crystal may be unstable against one.", "The hull is built from a list of measured and predicted phases of these elements, in the same method. Most of those were relaxed by a learned potential and then loosely by DFT, which in a few left the potential's cell as it was.", "The states at the Fermi level are averaged over about 0.1 eV.", "The formation energy is relative to fcc Sr (ferromagnetic in r²SCAN, unlike the real metal; the moments lower that metal by about 8 meV per Sr atom), hcp Mg and tetragonal In."], "structure": {"cell": {"a": 5.828, "c": 4.064}, "sites": [["Sr", "2e", 0, 0.5, 0.5], ["Mg", "1a", 0, 0, 0], ["In", "1c", 0.5, 0.5, 0]], "relaxed_in": "r²SCAN", "before_relaxation": {"source": "a calculated one from the Alexandria database", "space_group": "Pmm2", "cell": {"a": 4.087, "b": 5.825, "c": 5.828}, "sites": [["Sr", "1a", 0, 0, 0], ["Sr", "1b", 0, 0.5, 0.4913], ["Mg", "1c", 0.5, 0, 0.5047], ["In", "1d", 0.5, 0.5, 0.9888]]}}, "values": {"formation_energy_eV_per_atom": -0.318, "energy_above_hull_meV_per_atom": 39, "cohesive_energy_eV_per_atom": 2.24, "band_gap_eV": 0.0, "states_at_fermi_level_per_eV_per_atom": 0.45, "unenhanced_sommerfeld_coefficient_mJ_per_K2_per_mol_of_atoms": 1.07, "density_g_per_cm3": 3.78, "volume_Å3_per_atom": 34.52, "magnetic_order": "none", "dimensions_of_bonding": 3, "is_polar": false, "nearest_neighbours_Å": {"Sr–In": 3.55, "Sr–Mg": 3.55}, "neighbours": {"Sr": "4 Mg at 3.55 Å, 4 In at 3.55 Å and 6 Sr (2 at 4.06 and 4 at 4.12 Å)", "Mg": "8 Sr at 3.55 Å", "In": "8 Sr at 3.55 Å"}, "lowest_mixture_of_other_formulas": [{"formula": "Sr28In11", "space_group": "Imm2", "share_of_atoms": 0.433, "formation_energy_eV_per_atom": -0.388, "structure_is_from": "the Materials Project"}, {"formula": "SrMgIn", "space_group": "P4/nmm", "share_of_atoms": 0.383, "formation_energy_eV_per_atom": -0.428, "structure_is_by_analogy": true}, {"formula": "SrMg2", "space_group": "P6_3/mmc", "share_of_atoms": 0.183, "formation_energy_eV_per_atom": -0.111, "structure_is_from": "the Materials Project"}], "energy_above_that_mixture_meV_per_atom": 35}, "notes_on_the_results": {"notes": ["The crystal's relaxation began in space group Pmm2 with 4 atoms in the primitive cell, and ended within 0.03 Å of the higher symmetry of space group P4/mmm.", "The crystal lies 39 meV per atom above another structure of this formula, one built by analogy with a form of Ba₂MgIn, in space group Cmcm. That structure has a formation energy of −0.357 eV per atom and 34.9 Å³ per atom, and is listed with 8 atoms in its primitive cell. On its own mesh of k-points, that structure's gap is zero in r²SCAN.", "No lower state came from starting with parallel or opposed spins."]}, "run_times": {"relaxation_and_ground_state": ["The learned potential PET-MAD, first guess at the structure, which DFT may not use (4 atoms): 17 s on 4 vCPUs (AMD EPYC).", "r²SCAN single point, 11 runs: from 11 s (4 atoms, 240 k-points, light settings) to 35 s (8 atoms, 120 k-points, spin-polarised, light settings) on 4 vCPUs (Intel Xeon), summing to 4.0 min.", "r²SCAN relaxation (4 atoms, 280 k-points, 9 steps): 57 s on 4 vCPUs (Intel Xeon).", "r²SCAN relaxation (4 atoms, 1,536 k-points, 6 steps): 38 s on 16 vCPUs (Intel Xeon).", "r²SCAN single point with band energies (4 atoms, 350 k-points, bands at 266 k-points): 17 s on 4 vCPUs (Intel Xeon).", "Together these used 32 vCPU-minutes."]}}